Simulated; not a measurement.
{"formula": "ZrO2", "space_group": "Pca2_1", "property": "point defect", "of": {"defect": "Sr on Zr's site"}, "method": {"name": "HSE06 supercell at one k-point, with the atoms relaxed from where r²SCAN left them after a search in PBEsol, and corrected for its size", "program": "VASP 6.6.1, with our DFT code for the band gap and the permittivities, and pydefect 0.10.1 for the correction", "known_error": "This sort of defect wasn't checked systematically, but donors' levels deeper than 0.1 eV were 0.3 eV from measured ones on average, and anion vacancies' 0.5 eV; those tests had no relaxation in the hybrid. This method failed a later check on impurities of many sorts, though it would have passed without the cases in Ge. It missed 11 of 52 measured levels, and we allowed at most a fifth. With each missed one put at a band edge, it was off by 17% of the gap on average, and a guess of mid-gap by 24%. That leaves out 54 more, which it hadn't settled or hadn't been run for. Of the 33 in hosts other than Ge it missed 2, and was off by 9%, against that guess's 24%."}, "notes": ["Charges from +2 to −2 were calculated, in a supercell of 96 atoms whose images lie 10.6 Å apart. There, at one mean-value k-point, away from Γ, VASP relaxed 54 defect structures with PBEsol, and then, with r²SCAN, the best at each charge that the defect held. A relaxation stops, often at its first step in the second functional, once it is predicted to gain under 4 meV more in the first or 8 meV in the second, and that gain is counted. One that runs out of steps may have up to 50 meV left. The size correction (after Kumagai and Oba) uses a static permittivity of 22 to 28 by axis.", "This Sr has no valence electron left to give once the defect's charge is −2, so at +2 the further holes are on the host's atoms. Only the nearest neighbours are listed, so longer bonds may be left out.", "The remaining notes are on the crystal's structure and ground state.", "The gap in r²SCAN is typically 20 to 30% too narrow, by our tests."], "caution": "Some of these results are doubtful; see the notes after them.", "structure": {"cell": {"a": 5.287, "b": 5.073, "c": 5.098}, "sites": [["Zr", "4a", 0.0306, 0.2336, 0], ["O", "4a", 0.1342, 0.4323, 0.3582], ["O", "4a", 0.2294, 0.9637, 0.7512]], "relaxed_in": "r²SCAN", "starting_structure": "a calculated one from the Materials Project"}, "values": {"stable_charges": null, "transition_levels": null}, "ground_state": {"method": "r²SCAN", "program": "our DFT code", "energy_above_hull_meV_per_atom": 17, "magnetic_order": "none"}, "notes_on_the_results": {"notes": ["The defect's levels aren't settled, since at a charge of 0 a run didn't finish or didn't settle. The study goes on without counting those runs of the defect, so none of the numbers below is settled.", "VASP then relaxed the perfect cell and six of the defect's structures in HSE06, on the same lattice. The perfect cell's atoms moved by up to 0.02 Å, which gained 0.04 eV, and the defect's structures were given the same moves beforehand. The valence-band top is the perfect cell's highest level, moved by r²SCAN's step from its k-point to the true top. The gap of 5.51 eV is HSE06's by our DFT code on r²SCAN's structure, plus the 0.01 eV by which relaxing widened it at the cell's k-point.", "As the Fermi level rises through the gap, the defect's charge goes from +2 to −1, then −2. (+2/−1) lies 0.97 eV above the valence-band top and 4.53 eV below the conduction-band bottom. It takes more than one electron at once (negative U), and there the charge +1 lies 0.20 eV higher and 0 lies 0.08 eV higher. (−1/−2) lies 1.08 eV above the valence-band top and 4.43 eV below the conduction-band bottom.", "Counting from the valence-band top, the study from r²SCAN's energies, in HSE06's gap of 5.50 eV on r²SCAN's structure, has (+2/−1) unsettled at 0.77 eV; (−1/−2) at 1.24 eV. That study's energy at a charge of −1 isn't plain r²SCAN's, whose self-interaction tends to spread a carrier. The trapped hole's energy is taken from its orbital, as calculated in the same structure without that carrier.", "At a charge of −2, it has 7 O at 2.27 to 2.47 Å, where Zr had 7 O at 2.04 to 2.29 Å. At a charge of −1, with one unpaired electron and 88% of the atoms' spin on two O, it has 7 O at 2.33 to 2.47 Å, where Zr had 7 O at 2.04 to 2.29 Å. At a charge of +2, it has 8 O at 2.38 to 2.65 Å, where Zr had 7 O at 2.04 to 2.29 Å, and lies 0.5 Å off the site, and 2 O atoms have moved 0.9 to 1.0 Å off their sites, and two O have formed a bond of 1.45 Å.", "The defect's own relaxation in HSE06 gained 0.06 eV at +2, 0.08 eV at +1, 0.04 eV at 0, 0.02 eV at −1 and 0.01 eV at −2. With self-interaction taken out, the study in r²SCAN traps a hole 1.24 eV from the valence-band top, at a charge of −1. Methods can differ by half an eV or more on such a carrier, even on one structure.", "At a charge of +2 the defect can capture an electron from the conduction-band bottom, which frees 4.34 eV. Its luminescence isn't settled, since its levels aren't, so these numbers are only for information. The atoms then rearrange, by 12.5 amu^½ Å in mass-weighted distance, and give 4.03 eV to phonons, so the emission peaks at 0.30 eV. Of that relaxation, 0.25 eV is the correction for the cell's size, mostly for the ions' polarisation beyond it. The motion and its forces are only those within the cell. An atom moves by 1.5 Å or more, so that distance is too long if a like site lies nearer. By the forces that set off that motion, the phonons' mean energy is 38 meV, and so the Huang–Rhys factor is 106. That makes the band 0.92 eV wide at half its height in the cold, and 1.17 eV at 300 K. The two states' parabolas cross 0.01 eV up, which is the classical barrier to capture without light. Any error in HSE06's gap passes into these energies. This capture is at the level (+2/+1), 1.17 eV above the valence-band top and 4.34 eV below the conduction-band bottom. That isn't among the levels above, since the state at a charge of +1 misses being stable by 0.20 eV where it comes nearest. In that state, with one unpaired electron and 79% of the atoms' spin on two O, it has 7 O at 2.26 to 2.51 Å, where Zr had 7 O at 2.04 to 2.29 Å, and one O atom has moved 1.7 Å off its site, and two O have formed a bond of 1.41 Å.", "At a charge of +2 and 0 at least one starting structure didn't settle, or rearranged the whole cell, and is left out.", "No functional gave this defect settled charges or levels, so there are none to compare.", "Across a series of dopants on Zr's site in this crystal, r²SCAN, HSE06 and DD-RSH-CAM agree on the trend of the levels that all three give as values. Among 12 dopants, 24 pairs of those levels have the same charges and lie at least 5% of the gap apart in some functional, and all three put 24 of these pairs in the same order. That leaves out any level that one of them doesn't settle, on which they may agree less. On whether a dopant can turn positive, negative, both or neither anywhere in the gap, they agree for 9 of the 10 whose stable charges all three give.", "The remaining notes are on the crystal's structure and ground state.", "The crystal lies 17 meV per atom above another structure of this formula, a measured one (COD 2300296) in space group P2_1/c."]}, "run_times": {"this_property": ["Our DFT code, r²SCAN single point (12 atoms, 72 k-points): 4 s on 4 vCPUs (AMD EPYC).", "Our DFT code, HSE06 single point with band energies (12 atoms, 36 k-points, bands at 8 k-points): 55 s on 16 vCPUs (Intel Xeon).", "Our DFT code, r²SCAN single point with band energies (12 atoms, 128 k-points, bands at 4 k-points): 6 s on 4 vCPUs (AMD EPYC).", "Our DFT code, r²SCAN DFPT Γ-point phonons, permittivity and Born charges with their ground state (12 atoms, 72 k-points, further k-points of its own for the field's response): 13 s on 16 vCPUs (AMD EPYC).", "pydefect, finite-size charge corrections, 53 runs: 2 to 4 s each on 4 vCPUs, summing to 2.1 min.", "Its runs, timed or not, include those on the perfect crystal, and the semilocal search for the defect's structures."]}}